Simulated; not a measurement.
{"formula": "VW", "space_group": "Cmmm", "property": "relaxed structure and formation energy", "method": {"name": "r²SCAN", "program": "dft", "known_error": "On alloys and other crystals with few anions or none in our tests, it missed measured formation enthalpies by 0.05 eV per atom and volumes by 1.5% on average. Its competing phases and elements may have used any of our builds. Put on one zero, their energies agreed within 0.13 meV per atom in nine of ten, but about one magnetic run in fifty ended in another state."}, "notes": ["A learned potential took the relaxation's first steps, and DFT finished it. No distortion of lower symmetry was looked for, except any that an order of spins or orbitals brings, so the crystal may be unstable against one.", "The values with spin–orbit coupling rest on a further run, with no atom moved. All the others leave it out.", "The hull is built from a list of measured and predicted phases of these elements, in the same method. Most of those were relaxed by a learned potential and then loosely by DFT, which in a few left the potential's cell as it was.", "In our tests the cohesive energies of 22 transition metals missed by 0.4 eV per atom on average, and a compound carries its elements' errors in proportion.", "The states at the Fermi level are averaged over about 0.1 eV.", "The formation energy is relative to bcc V and bcc W.", "The relaxed crystal is itself among the listed phases, one from the Materials Project."], "caution": "Some of these results are doubtful; see the notes after them.", "values": {"formation_energy_eV_per_atom": -0.069, "energy_above_hull_meV_per_atom": 14, "cohesive_energy_eV_per_atom": 6.39, "band_gap_eV": 0.0, "states_at_fermi_level_per_eV_per_atom": 0.94, "unenhanced_sommerfeld_coefficient_mJ_per_K2_per_mol_of_atoms": 2.21, "density_g_per_cm3": 13.36, "volume_Å3_per_atom": 14.59, "magnetic_order": "none", "formation_energy_with_spin_orbit_eV_per_atom": -0.06, "band_gap_with_spin_orbit_eV": 0.0, "states_at_fermi_level_with_spin_orbit_per_eV_per_atom": 0.94, "dimensions_of_bonding": 3, "is_polar": false, "nearest_neighbours_Å": {"V–W": 2.63}, "neighbours": {"V": "8 W (4 at 2.63 and 4 at 3.08 Å) and 6 V (4 at 2.70 and 2 at 3.08 Å)", "W": "8 V (4 at 2.63 and 4 at 3.08 Å) and 6 W (4 at 2.70 and 2 at 3.08 Å)"}, "lowest_mixture_of_other_formulas": [{"formula": "V4W5", "space_group": "C2/m", "share_of_atoms": 0.75, "formation_energy_eV_per_atom": -0.09, "structure_is_from": "OQMD"}, {"formula": "V2W", "space_group": "P-3m1", "share_of_atoms": 0.25, "formation_energy_eV_per_atom": -0.06, "structure_is_from": "Alexandria"}], "energy_above_that_mixture_meV_per_atom": 13}, "structure": {"cell": {"a": 3.083, "b": 4.439, "c": 4.265}, "sites": [["V", "2a", 0, 0, 0], ["W", "2c", 0.5, 0, 0.5]], "relaxed_in": "r²SCAN", "before_relaxation": {"source": "a calculated one from the Materials Project", "space_group": "Cmmm", "cell": {"a": 3.09, "b": 4.439, "c": 4.271}, "sites": [["V", "2a", 0, 0, 0], ["W", "2c", 0.5, 0, 0.5]]}}, "notes_on_the_results": {"notes": ["The crystal lies 14 meV per atom above another structure of this formula, one from OQMD in space group Imma. That structure has a formation energy of −0.083 eV per atom and 14.5 Å³ per atom, and is listed with 4 atoms in its primitive cell. On its own mesh of k-points, that structure's gap is zero in r²SCAN.", "No lower state came from starting with parallel or opposed spins."]}, "run_times": {"relaxation_and_ground_state": ["r²SCAN single point, 10 runs: from 3 s (2 atoms, 288 k-points, spin-polarised) to 19 s (4 atoms, 1,024 k-points, spin-polarised, light settings) on 4 vCPUs, summing to 1.8 min.", "r²SCAN relaxation (2 atoms, 3,240 k-points, 5 steps): 10 s on 4 vCPUs (AMD EPYC).", "r²SCAN relaxation (2 atoms, 7,488 k-points, 4 steps): 8 s on 16 vCPUs (AMD EPYC).", "r²SCAN single point with band energies (2 atoms, 1,512 k-points, bands at 1,000 k-points): 13 s on 4 vCPUs (Intel Xeon Platinum 8175M).", "r²SCAN single point with density of states (2 atoms, 5,324 k-points): 9 s on 4 vCPUs (Intel Xeon 6975P-C).", "r²SCAN+SOC single point with density of states (2 atoms, 5,324 k-points): 7 s on 16 vCPUs (AMD EPYC).", "Together these used 13 vCPU-minutes."]}}